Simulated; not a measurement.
{"formula": "MnZrO4", "space_group": "P2/c", "property": "dielectric response", "method": {"name": "r²SCAN+U (U = 1.7 eV on Mn) finite displacements for the vibrations and the Born charges, by forces and Berry phases, and HSE06 perturbation theory for the electronic permittivity, at 0 K, in its magnetic order", "program": "dft", "known_error": "In our tests of this method on magnetic insulators in which HSE06 gave a value, most of them with a U, the electronic permittivity was typically 5% from the measured one (12 crystals, whose mean errors reached 10%), and the static one typically 7% (15, many measured at room temperature, whose mean errors reached 21%)."}, "notes": ["Perturbation theory here doesn't take r²SCAN with spin, so the electronic permittivity is HSE06's, on the same structure.", "The indices and the reflectance, at normal incidence, hold well below the gap and above the vibrations, and the polarisability is by Clausius and Mossotti's relation. A single permittivity is a mean over directions, and the single index and the reflectance follow from the mean electronic permittivity. The principal indices are listed lowest first, and the birefringence is their spread.", "Tensors have x along a and y in the plane of a and b, and a Born tensor is that of the atom at its site's listed position, with a row for each direction of the field. An element's sites are numbered in the structure's order.", "The listed frequencies are harmonic, at Γ and transverse, with each degenerate set given once. Stability away from Γ wasn't calculated.", "The remaining notes are on the crystal's structure and ground state.", "In our tests on oxides, the gap in r²SCAN with a U missed measured ones by 0.5 eV on average, and was about as often too wide as too narrow.", "r²SCAN+U can choose the wrong magnetic order, or give one to a crystal that really has none."], "values": {"static_permittivity": 22.0, "electronic_permittivity": 6.07, "ionic_permittivity": 15.9, "refractive_index": 2.46, "principal_refractive_indices": [2.371, 2.412, 2.599], "birefringence": 0.228, "reflectance_below_the_gap": 0.178, "electronic_polarisability_Å3_per_formula_unit": 9.28, "static_permittivity_tensor": [[26.6, 0, 4.5], [0, 16.9, 0], [4.5, 0, 22.4]], "electronic_permittivity_tensor": [[6.09, 0, 0.43], [0, 5.62, 0], [0.43, 0, 6.48]], "born_charges_e": [{"site": "Mn", "mean": 4.28, "tensor": [[4.14, 0, 0.6], [0, 3.87, 0], [0.56, 0, 4.85]]}, {"site": "Zr", "mean": 5.86, "tensor": [[6.22, 0, 0], [0, 5.14, 0], [0.34, 0, 6.22]]}, {"site": "O1", "mean": -2.4, "tensor": [[-2.6, -0.51, 0.69], [-0.62, -1.86, -0.03], [0.7, -0.3, -2.74]]}, {"site": "O2", "mean": -2.67, "tensor": [[-2.58, -1.09, -0.99], [-1.28, -2.64, -0.19], [-1.15, 0.02, -2.79]]}], "infrared_active_frequencies_cm-1": [118, 214, 214, 274, 319, 358, 391, 428, 492, 505, 522, 571, 597, 645, 685], "permittivity_that_each_adds": [2.71, 1.8, 2.96, 0.03, 0.06, 0.02, 1.72, 2.3, 1.81, 1.03, 0.73, 0.66, 0.01, 0.07, 0.0], "other_optical_frequencies_cm-1": [126, 175, 181, 261, 271, 294, 336, 343, 362, 435, 483, 495, 541, 568, 636, 644, 666, 749], "highest_polar_longitudinal_frequency_cm-1": 780}, "structure": {"cell": {"a": 4.779, "b": 5.204, "c": 5.04, "beta": 98.84}, "sites": [["Mn", "2e", 0, 0.1634, 0.25], ["Zr", "2f", 0.5, 0.719, 0.25], ["O", "4g", 0.2313, 0.0794, 0.9832], ["O", "4g", 0.2571, 0.4055, 0.402]], "relaxed_in": "r²SCAN+U (U = 1.7 eV on Mn)", "starting_structure": "a calculated one from the Alexandria database"}, "ground_state": {"method": "r²SCAN+U", "program": "dft", "energy_above_hull_meV_per_atom": 44, "magnetic_order": "antiferromagnetic"}, "notes_on_the_results": {"notes": ["Of the 15.9 that the ions add to the mean permittivity, 2.96 comes from the vibration at 214 cm⁻¹ (kinetic energy 54% O and 37% Zr), 2.71 from that at 118 cm⁻¹ (73% O and 22% Zr) and 2.30 from that at 428 cm⁻¹ (57% O and 39% Mn). The polar vibrations' mean frequency, weighted by what each adds and taken over inverse squares, is 217 cm⁻¹.", "The lowest optical vibration's kinetic energy is 73% O and 22% Zr, and the highest one's 97% O.", "The structure's symmetry forbids piezoelectricity.", "For comparison, the crystal was relaxed again and calculated wholly in PBEsol, with a U of 3.9 eV on Mn. Its volume there is 1.0% smaller. Its gap on the k-mesh is then 1.41 eV. That gives a mean electronic permittivity of 7.52 and a static one of 21.6, with the lowest vibration at 128 cm⁻¹. That relaxation, and any run in PBEsol with phonons or Berry phases, count in this record's times, but not in its values."]}, "run_times": {"this_property": ["r²SCAN+U finite-difference Γ-point phonons with their ground state (24 atoms, 75 k-points, spin-polarised): 12 min on 16 vCPUs (Intel Xeon).", "r²SCAN+U single point with Berry-phase polarisation, 19 runs (24 atoms, 96 k-points, spin-polarised): 22 s to 2.0 min each on 16 vCPUs (Intel Xeon), summing to 19 min.", "HSE06 single point (24 atoms, 24 k-points, spin-polarised): 22 s on 16 vCPUs (AMD EPYC).", "HSE06 DFPT permittivity and Born charges with their ground state (24 atoms, 24 k-points, further k-points of its own for the field's response, spin-polarised): 3.4 min on 32 vCPUs (AMD EPYC).", "PBEsol+U single point (24 atoms, 40 k-points, spin-polarised): 13 s on 4 vCPUs (AMD EPYC).", "PBEsol+U single point (24 atoms, 168 k-points, spin-polarised): 9 s on 16 vCPUs (AMD EPYC).", "PBEsol+U relaxation (24 atoms, 40 k-points, spin-polarised, 7 steps): 8 s on 16 vCPUs (AMD EPYC).", "PBEsol+U single point with band energies, 2 runs (24 atoms, 168 k-points, spin-polarised): 10 s (bands at 17 k-points) and 81 s (bands at 93 k-points) on 16 vCPUs.", "PBEsol+U DFPT Γ-point phonons, permittivity and Born charges with their ground state (24 atoms, 75 k-points, further k-points of its own for the field's response, spin-polarised): 4.5 min on 16 vCPUs (Intel Xeon).", "Together these used 12 vCPU-hours."]}}